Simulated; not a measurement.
{"formula": "Ba2YInSe5", "space_group": "Cmc2_1", "property": "electric field gradients and quadrupole couplings", "method": {"name": "r²SCAN+rVV10", "program": "dft", "known_error": "In our tests on 74 crystals, 83 quadrupole couplings of various elements lay typically 10% from the measured ones, and within 25% four times in five, though small ones can be far off."}, "notes": ["The gradients are for atoms at rest. Vzz is the tensor's principal value of largest size. A coupling is the size of eQVzz/h, for the isotope's tabulated quadrupole moment Q (Stone, IAEA, INDC(NDS)-0833, 2021). A site's number counts its element's sites in the structure's order.", "Spin–orbit coupling is left out, which can move the gradients at and beside In. In our tests it moved some heavy elements' by next to nothing, and Bi's in Bi₂Se₃ by over half.", "The remaining notes are on the crystal's structure and ground state.", "The gap in r²SCAN+rVV10 is typically 20 to 30% too narrow, by our tests."], "caution": "Some of these results are doubtful; see the notes after them.", "structure": {"cell": {"a": 4.27, "b": 18.811, "c": 13.322}, "sites": [["Ba", "4a", 0, 0.1172, 0], ["Ba", "4a", 0, 0.1325, 0.3679], ["Y", "4a", 0, 0.2107, 0.6639], ["In", "4a", 0, 0.4482, 0.2449], ["Se", "4a", 0, 0.05, 0.6314], ["Se", "4a", 0, 0.291, 0.0238], ["Se", "4a", 0, 0.3129, 0.3127], ["Se", "4a", 0, 0.3568, 0.6813], ["Se", "4a", 0, 0.4948, 0.9163]], "relaxed_in": "r²SCAN+rVV10", "starting_structure": "a measured one from the Crystallography Open Database"}, "values": {"sites": {"Ba1": {"Vzz_1e21_V_per_m2": -5.89, "asymmetry": 0.43, "isotope": "137Ba", "quadrupole_coupling_size_MHz": 33.6, "highest_NQR_line_MHz": 17.3}, "Ba2": {"Vzz_1e21_V_per_m2": -3.7, "asymmetry": 0.87, "isotope": "137Ba", "quadrupole_coupling_size_MHz": 21.1, "highest_NQR_line_MHz": 11.8}, "Y": {"Vzz_1e21_V_per_m2": 1.76, "asymmetry": 0.51}, "In": {"Vzz_1e21_V_per_m2": 10.0, "asymmetry": 0.86, "Vzz_axis": "towards a neighbouring Se", "isotope": "115In", "quadrupole_coupling_size_MHz": 187, "highest_NQR_line_MHz": 29.2}, "Se1": {"Vzz_1e21_V_per_m2": -20.1, "asymmetry": 0.86}, "Se2": {"Vzz_1e21_V_per_m2": 3.14, "asymmetry": 0.87}, "Se3": {"Vzz_1e21_V_per_m2": 12.6, "asymmetry": 0.35}, "Se4": {"Vzz_1e21_V_per_m2": 2.76, "asymmetry": 0.62}, "Se5": {"Vzz_1e21_V_per_m2": 27.2, "asymmetry": 0.01}}}, "ground_state": {"method": "r²SCAN+rVV10", "program": "dft", "energy_above_hull_meV_per_atom": 0, "magnetic_order": "none"}, "notes_on_the_results": {"notes": ["By Löwdin's projections, In's p orbital along the axis of Vzz holds 0.51 electrons, and the two across it 0.56 each on average. These counts move charge from anions to cations, so they compare only between sites with like neighbours, and to about 0.03 electron. In our tests an imbalance of under 0.2 electron followed the gradient poorly.", "Where the asymmetry is near 1, Vzz's sign and axis say little."]}, "run_times": {"this_property": ["r²SCAN+rVV10 single point with electric field gradients (18 atoms, 80 k-points): 21 s on 16 vCPUs (AMD EPYC).", "r²SCAN+rVV10 single point (18 atoms, 80 k-points): 32 s on 16 vCPUs (AMD EPYC).", "Together these used 14 vCPU-minutes."]}}